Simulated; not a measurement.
{"formula": "La2YRh4Sb3", "space_group": "P-4m2", "property": "orbital make-up of the electronic states", "method": {"name": "r²SCAN, with Löwdin's projections of the states", "program": "our DFT code", "known_error": "In our tests on 61 crystals, our DFT code and VASP agreed within 0.05 eV on a centre and 1 point on a share nine times in ten, but another choice of orbitals often changes a share by 10 to 60% of itself, and typically moves a centre by 0.1 eV, or by 0.3 for an early metal's d and 0.7 for a metal's p."}, "notes": ["Our DFT code projects the states on free atoms' orbitals, made orthogonal by Löwdin's method, and our own script averages over energy, so counts and shares are approximate.", "A shell's centre is the mean energy of the middle 80% of its filled states, over all its element's atoms, and its marks are the means around their 10% and 90% points. Its count includes its share of the bonds, so a formally empty shell has one too.", "Energies are from the Fermi level, and states are counted down to −12 eV, or −17 for La 5d, Y 4d, Sb 5s and Sb 5p. A shell may have gaps between its marks, so its centre is a mean and needn't be a level. Weight in a distant band can pull a mark far out, and the centre too.", "Densities of states are of both spins, and are converged to about 5%, except beside narrow peaks and in dips. Those at the Fermi level are averaged over about 0.1 eV, so beside a steep edge they take in its tail.", "The rest of the states lies in shells that aren't named, such as most elements' outer s, or in no orbital, as between the atoms. Most metals' empty p shells aren't projected on, so their neighbours' counts and shares take in part of that weight.", "The d shells of La and Y are wide enough to take in part of the neighbours' states, so their weight in the filled states and at the Fermi level can be too high.", "The f shell of La is empty in the free atom, so its count is mixed in from other states, and its weight in the filled states and at the Fermi level depends much on the projection.", "These states are calculated without spin–orbit coupling, which would split Sb 5p.", "The remaining notes are on the crystal's structure and ground state.", "The magnetic orders were compared without spin–orbit coupling, which is strong on Rh, and can change which is lowest."], "caution": "The crystal's structure or ground state is in some doubt; see the notes after the results.", "values": {"filled_shells": {"La 5d": {"electrons_per_atom": 2.1, "centre_eV": -2.37, "lower_mark_eV": null, "upper_mark_eV": -0.3}, "La 4f": {"electrons_per_atom": 0.2, "centre_eV": -1.81, "lower_mark_eV": -4.4, "upper_mark_eV": -0.2}, "Y 4d": {"electrons_per_atom": 2.1, "centre_eV": -2.62, "lower_mark_eV": -6.3, "upper_mark_eV": -0.5}, "Rh 4d": {"electrons_per_atom": 8.5, "centre_eV": -2.53, "lower_mark_eV": -4.4, "upper_mark_eV": -1.2}, "Sb 5s": {"electrons_per_atom": 1.5, "centre_eV": -10.2, "lower_mark_eV": -10.7, "upper_mark_eV": -7.1}, "Sb 5p": {"electrons_per_atom": 3.4, "centre_eV": -3.69, "lower_mark_eV": -5.2, "upper_mark_eV": -0.8}}, "states_at_the_fermi_level_per_eV_per_atom": 0.61, "mean_states_per_eV_per_atom_in_ranges_from_the_fermi_level": {"−1.5 to 0 eV": 0.61, "−0.3 to 0 eV": 0.57, "0 to 0.3 eV": 0.66, "0 to 1.5 eV": 0.53}, "shares_at_the_fermi_level_percent": {"Rh 4d": 33, "La 5d": 25, "Sb 5p": 18, "Y 4d": 10, "La 4f": 3, "Sb 5s": 1, "the rest": 9}, "states_at_the_fermi_level_per_eV_per_atom_of_its_element": {"La 5d": 0.76, "La 4f": 0.09, "Y 4d": 0.63, "Rh 4d": 0.51, "Sb 5s": 0.027, "Sb 5p": 0.38}}, "structure": {"cell": {"a": 4.472, "c": 11.174}, "sites": [["La", "2g", 0, 0.5, 0.2713], ["Y", "1a", 0, 0, 0], ["Rh", "1c", 0.5, 0.5, 0.5], ["Rh", "1d", 0, 0, 0.5], ["Rh", "2g", 0, 0.5, 0.8567], ["Sb", "1b", 0.5, 0.5, 0], ["Sb", "2g", 0, 0.5, 0.6267]], "relaxed_in": "r²SCAN", "starting_structure": "a calculated one from the Alexandria database"}, "ground_state": {"method": "r²SCAN", "program": "our DFT code", "energy_above_hull_meV_per_atom": 29, "magnetic_order": "ferromagnetic", "kind_of_order_is_decided_in_this_method": false}, "notes_on_the_results": {"notes": ["Part of La 5d lies far down, among the s bands, which pull its lower mark down to −6.7 eV, so that isn't given as a value.", "Within 1.5 eV of the Fermi level the density of states, per eV and atom and averaged over about 0.1 eV, is highest (0.83) at −0.70 eV. Within 1.5 eV of the Fermi level it is lowest (0.32) at +1.15 eV.", "The remaining notes are on the crystal's structure and ground state.", "The magnetic order is undecided, since the lowest states are too close to rank with confidence. DFT often gives a metal weak moments that the real one lacks, so this one's may not be real."]}, "run_times": {"this_property": ["Our DFT code, r²SCAN single point with density of states (10 atoms, 256 k-points, 1,350-point k-mesh for the density of states, spin-polarised): 3.0 min on 16 vCPUs (Intel Xeon)."]}}